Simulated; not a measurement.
{"formula": "Ca4RhN", "space_group": "C2/c", "property": "orbital make-up of the electronic states", "method": {"name": "r²SCAN, with Löwdin's projections of the states", "program": "our DFT code", "known_error": "In our tests on 61 crystals, our DFT code and VASP agreed within 0.05 eV on a centre and 1 point on a share nine times in ten, but another choice of orbitals often changes a share by 10 to 60% of itself, and typically moves a centre by 0.1 eV, or by 0.3 for an early metal's d and 0.7 for a metal's p."}, "notes": ["Our DFT code projects the states on free atoms' orbitals, made orthogonal by Löwdin's method, and our own script averages over energy, so counts and shares are approximate.", "A shell's centre is the mean energy of the middle 80% of its filled states, over all its element's atoms, and its marks are the means around their 10% and 90% points. Its count includes its share of the bonds, so a formally empty shell has one too.", "What a shell has below the lowest energy that is counted, as in the 2s bands of N, O and F, is left out, so its count can be short.", "Energies are from the Fermi level, and states are counted down to −12 eV. A shell may have gaps between its marks, so its centre is a mean and needn't be a level. Weight in a distant band can pull a mark far out, and the centre too.", "Densities of states are of both spins, and are converged to about 5%, except beside narrow peaks and in dips. Those at the Fermi level are averaged over about 0.1 eV, so beside a steep edge they take in its tail.", "The empty d shell of Ca is projected on for the shares, and not for the counts.", "The d shell of Ca is wide enough to take in part of the neighbours' states, so its weight at the Fermi level can be too high."], "caution": "Some of these results are doubtful; see the notes after them.", "values": {"filled_shells": {"Rh 4d": {"electrons_per_atom": 9.1, "centre_eV": -1.64, "lower_mark_eV": -2.0, "upper_mark_eV": -1.4}, "N 2p": {"electrons_per_atom": 4.9, "centre_eV": -2.26, "lower_mark_eV": -2.9, "upper_mark_eV": -1.4}}, "states_at_the_fermi_level_per_eV_per_atom": 0.41, "mean_states_per_eV_per_atom_in_ranges_from_the_fermi_level": {"−1.5 to 0 eV": 0.54, "−0.3 to 0 eV": 0.43, "0 to 0.3 eV": 0.42, "0 to 1.5 eV": 0.48}, "shares_at_the_fermi_level_percent": {"Ca 3d": 43, "N 2p": 9, "Rh 4d": 7, "the rest": 41}, "states_at_the_fermi_level_per_eV_per_atom_of_its_element": {"Ca 3d": 0.26, "Rh 4d": 0.18, "N 2p": 0.21}}, "structure": {"cell": {"a": 8.322, "b": 13.917, "c": 6.259, "beta": 126.74}, "sites": [["Ca", "8f", 0.1451, 0.1966, 0.1502], ["Ca", "8f", 0.2404, 0.035, 0.7155], ["Rh", "4e", 0, 0.6365, 0.25], ["N", "4e", 0, 0.0721, 0.25]], "relaxed_in": "r²SCAN", "starting_structure": "a calculated one from the Alexandria database"}, "ground_state": {"method": "r²SCAN", "program": "our DFT code", "energy_above_hull_meV_per_atom": 102, "magnetic_order": "none"}, "notes_on_the_results": {"notes": ["Within 1.5 eV of the Fermi level the density of states, per eV and atom and averaged over about 0.1 eV, is highest (3.07) at the lower end of that range. Unaveraged, it is under 0.002, as in a gap or a very light band, from about −1.33 to −1.13 eV.", "The rest of the states lies in shells that aren't named, such as most elements' outer s, or in no orbital, as between the atoms. At the Fermi level it is so large that the named shells are a poor description. Most metals' empty p shells aren't projected on, so their neighbours' counts and shares take in part of that weight."]}, "run_times": {"this_property": ["Our DFT code, r²SCAN single point with density of states, 2 runs (12 atoms, 7×7×7 k-mesh, 12×12×12 k-mesh for the density of states): 70 to 71 s each on 16 vCPUs (AMD EPYC).", "Of these, the runs added for the analysis of the shells (methods run: r²SCAN) used 19 vCPU-minutes.", "Of these, the runs added for the analysis of the Fermi level (methods run: r²SCAN) used 19 vCPU-minutes.", "A calculation may also rest on runs that weren't added for it."]}}